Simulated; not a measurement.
{"formula": "TaZnAl", "space_group": "Amm2", "property": "electric field gradients and quadrupole couplings", "method": {"name": "r²SCAN", "program": "dft", "known_error": "In our tests on 74 crystals, 83 quadrupole couplings of various elements lay typically 10% from the measured ones, and within 25% four times in five, though small ones can be far off."}, "notes": ["The gradients are for atoms at rest. Vzz is the tensor's principal value of largest size. A coupling is the size of eQVzz/h, for the isotope's tabulated quadrupole moment Q (Stone, IAEA, INDC(NDS)-0833, 2021). A site's number counts its element's sites in the structure's order.", "Spin–orbit coupling is left out, which can move the gradients at and beside Ta. In our tests it moved some heavy elements' by next to nothing, and Bi's in Bi₂Se₃ by over half."], "values": {"sites": {"Ta1": {"Vzz_1e21_V_per_m2": -3.23, "asymmetry": 0.21, "isotope": "181Ta", "quadrupole_coupling_size_MHz": 248, "highest_NQR_line_MHz": 52.9}, "Ta2": {"Vzz_1e21_V_per_m2": 4.23, "asymmetry": 0.63, "isotope": "181Ta", "quadrupole_coupling_size_MHz": 324, "highest_NQR_line_MHz": 66.5}, "Zn1": {"Vzz_1e21_V_per_m2": -0.98, "asymmetry": 0.06, "isotope": "67Zn", "quadrupole_coupling_size_MHz": 2.88, "highest_NQR_line_MHz": 0.865}, "Zn2": {"Vzz_1e21_V_per_m2": 0.89, "asymmetry": 0.4, "isotope": "67Zn", "quadrupole_coupling_size_MHz": 2.63, "highest_NQR_line_MHz": 0.766}, "Zn3": {"Vzz_1e21_V_per_m2": -1.02, "asymmetry": 0.71, "isotope": "67Zn", "quadrupole_coupling_size_MHz": 3.02, "highest_NQR_line_MHz": 0.838}, "Al1": {"Vzz_1e21_V_per_m2": 1.56, "asymmetry": 0.01, "Vzz_axis": "along a", "isotope": "27Al", "quadrupole_coupling_size_MHz": 5.52, "highest_NQR_line_MHz": 1.66}, "Al2": {"Vzz_1e21_V_per_m2": 0.34, "asymmetry": 0.0, "Vzz_axis": "at 18° to its shortest bond (to Zn)", "isotope": "27Al", "quadrupole_coupling_size_MHz": 1.21, "highest_NQR_line_MHz": 0.362}}}, "structure": {"cell": {"a": 8.276, "b": 5.037, "c": 8.605}, "sites": [["Ta", "4c", 0.1906, 0, 0], ["Ta", "4c", 0.3149, 0, 0.3284], ["Zn", "2a", 0, 0, 0.4919], ["Zn", "2b", 0.5, 0, 0.8295], ["Zn", "4d", 0, 0.2402, 0.2515], ["Al", "4c", 0.2424, 0, 0.6661], ["Al", "4e", 0.5, 0.2433, 0.0737]], "relaxed_in": "r²SCAN", "starting_structure": "a calculated one from the Materials Project"}, "ground_state": {"method": "r²SCAN", "program": "dft", "energy_above_hull_meV_per_atom": 16, "magnetic_order": "none"}, "notes_on_the_results": {"notes": ["By Löwdin's projections, Al1's p orbital along the axis of Vzz holds 0.93 electrons, and the two across it 0.98 each on average; Al2's p orbital along the axis of Vzz holds 0.90 electrons, and the two across it 0.88 each on average. These counts move charge from anions to cations, so they compare only between sites with like neighbours, and to about 0.03 electron. In our tests an imbalance of under 0.2 electron followed the gradient poorly.", "At Ta1, Ta2, Zn1, Zn2 and Zn3, a coarser mesh of k-points may change the gradient by up to a quarter, or by 0.04 × 10²¹ V/m² where it is small.", "The remaining notes are on the crystal's structure and ground state.", "The crystal lies 16 meV per atom above another structure of this formula, one from our own calculations in space group Cmcm."]}, "run_times": {"this_property": ["r²SCAN single point with electric field gradients (12 atoms, 1,024 k-points): 19 s on 16 vCPUs (AMD EPYC).", "r²SCAN single point with electric field gradients (12 atoms, 500 k-points): 32 s on 4 vCPUs (AMD EPYC).", "r²SCAN single point (12 atoms, 500 k-points): 61 s on 4 vCPUs (AMD EPYC).", "Together these used 11 vCPU-minutes."]}}